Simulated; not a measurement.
{"material": "amorphous La₈₀Mg₁₂Sr₈ oxynitride with 6% N", "nominal_atomic_percent": {"La": 33.91, "Mg": 5.09, "N": 3.46, "O": 54.16, "Sr": 3.39}, "how_its_cells_were_made": "The learned potential PET-MAD-S 1.6 cooled 6 melts of about 98 atoms (starting temperature 3300 to 4100 K) at 72 to 270 K/ps, with its pressure corrected to DFT's, to 45% of their starting temperature, and then to 300 K in a few ps. VASP, in r²SCAN+rVV10 without spin, then relaxed each glass's atoms and volume at 0 K. Springs kept the hot anions from pairing. So fast a quench leaves more disorder than a real glass has, and the composition may really crystallise or unmix.", "cells": 6, "density": {"method": "The volume that VASP's r²SCAN+rVV10 gave after the learned potential's quench.", "known_error": "It was 4% from the measured density (root mean square) in 45 oxide glasses and dense films.", "g_per_cm3": 5.82}, "thermal_conductivity": {"method": "Calculated by the harmonic theory of Allen and Feldman, in r²SCAN+rVV10 without spin, by our plane-wave PAW DFT code. That relaxed each cell's atoms again at its volume, to 0.003 eV/Å, and found its force constants by perturbation theory, at 500 eV and Γ. They were interpolated to 4×4×4 wavevectors, with the long-ranged forces of the Born charges. A mode's diffusivity sums its couplings to the others by the heat flux, and we gave that sum's delta function a Gaussian's standard deviation of 0.78 to 0.83 meV, which is four spacings of the lower half of the modes. The modes have Bose–Einstein statistics, and the structure is frozen at every temperature. Anharmonicity, the long free paths of sound waves, any electrons' heat and a film's interfaces are left out.", "known_error": "It usually reads low, and it failed its check on films. For about 55 bulk oxide glasses at room temperature, it gave a median 0.8 of the measured value, and 0.65 to 1.1 for eight in ten. About a quarter of those were measured as diffusivities, which we multiplied by our own heat capacities. For 19 oxide and nitride films the median was 0.8 too, but that range was 0.5 to 1.6, and it predicted the changes between one laboratory's films no better than assuming none. In–Zn and In–Ga–Zn oxides read 0.45 to 0.75, and no oxide of Hf or Zr could be checked. Other temperatures are nearly unchecked, and the cold values can be much lower still, as Si₃N₄'s was at 100 K.", "numerical_tests": "In tests on three to fourteen oxide cells each, other k-points, a higher cutoff or HSE06 moved the value at 300 K by under 2%. Twice the atoms moved Al₂O₃'s by 2%, and SiO₂'s by −1 ± 8%. VASP's force constants, with our own sum, agreed within 3% in two cells.", "cautions": ["Some of these results are doubtful; see the notes after them."], "at_300_k_w_per_m_k": 0.711, "its_standard_error_over_the_cells": 0.02, "by_cell_at_300_k_w_per_m_k": {"1": 0.745, "2": 0.679, "3": 0.762, "4": 0.686, "5": 0.673, "6": 0.721}, "thermal_diffusivity_at_300_k_mm2_per_s": 0.346, "by_temperature_w_per_m_k": {"100 K": 0.427, "150 K": 0.552, "200 K": 0.63, "250 K": 0.679, "300 K": 0.711, "400 K": 0.748, "500 K": 0.767, "600 K": 0.777}, "notes_on_the_results": {"cautions": ["In cell 4, the Bragg reflections are near or over our limit for a glass, so there may be some crystalline order.", "In cells 1, 3 and 5, some interpolated modes away from Γ are imaginary, and are left out."]}}, "minimum_thermal_conductivity": {"method": "Cahill and Pohl's formula, for comparison, with the speeds of sound from Voigt's averages of VASP's r²SCAN+rVV10 elastic constants. For those a learned potential proposed how the ions follow a strain.", "known_error": "For about 75 oxides and nitrides, the value at 300 K was a median 1.0 times the measured one, and 0.7 to 1.6 for eight in ten. Such cells' Young's moduli average about a fifth under the measured ones, so the speeds are probably a tenth low.", "longitudinal_and_transverse_speeds_km_per_s": [4.32, 2.2], "at_300_k_w_per_m_k": 0.68, "at_high_temperature_w_per_m_k": 0.73}, "thermodynamics": {"method": "Our harmonic sums over the same r²SCAN+rVV10 modes of our DFT code, at constant volume.", "known_error": "They weren't checked against measurements. They leave out anharmonicity, expansion, the glass transition and the configurational entropy.", "heat_capacity_j_per_g_k": {"100 K": 0.184, "150 K": 0.256, "200 K": 0.303, "250 K": 0.333, "300 K": 0.353, "400 K": 0.377, "500 K": 0.389, "600 K": 0.396}, "vibrational_entropy_at_300_k_j_per_k_and_mole_of_atoms": 26.7, "zero_point_energy_mev_per_atom": 48.4}, "vibrations": {"method": "Our sums over the same harmonic r²SCAN+rVV10 modes and Allen–Feldman diffusivities of our DFT code, with the cells pooled. A participation ratio is 1 where all atoms share a mode's energy equally.", "known_error": "They weren't checked against measurements. In four cells of various glasses, VASP's wavenumbers agreed within about 5 cm⁻¹ (root mean square). So small a cell describes the lowest band poorly, and overstates a localised mode's participation ratio.", "columns": ["per cent of the modes", "their mean diffusivity in mm²/s", "per cent of the conductivity at 300 K", "their mean participation ratio at Γ", "per cent of the infrared intensity at Γ, by the Born charges of every cell"], "by_wavenumber_per_cm": {"0 to 50": [3.7, 0.709, 8.9, 0.22, 0.5], "50 to 100": [12.5, 0.481, 20.1, 0.28, 1.9], "100 to 150": [13.4, 0.406, 17.8, 0.32, 4.8], "150 to 200": [11.7, 0.307, 11.5, 0.39, 11.4], "200 to 250": [10.3, 0.252, 8.0, 0.38, 22.0], "250 to 300": [11.5, 0.297, 10.0, 0.36, 23.8], "300 to 350": [10.6, 0.294, 8.6, 0.34, 15.1], "350 to 400": [7.7, 0.255, 5.1, 0.33, 8.8], "400 to 450": [4.0, 0.222, 2.2, 0.27, 3.5], "450 to 500": [4.8, 0.299, 3.2, 0.3, 3.2], "500 to 550": [5.2, 0.287, 3.1, 0.27, 2.3], "550 to 600": [3.2, 0.22, 1.3, 0.17, 1.7], "600 to 650": [1.2, 0.128, 0.3, 0.05, 0.9], "650 to 700": [0.2, 0.046, 0.0, 0.03, 0.3]}}, "dielectric_response": {"method": "Perturbation theory in r²SCAN+rVV10 by our DFT code, on a shifted 2×2×2 mesh, with the ions' part from the harmonic modes at Γ. One soft mode can dominate that part in a cell, so these are medians over every cell.", "known_error": "These weren't themselves checked against measurements. In 356 oxide cells both constants were a median 2% above those of a method in VASP, whose static constant erred by about 25% against measured oxides. That one was 1.6 to 1.8 times too high for five of nine films with much La or Zr, and only 0.4 to 0.6 of the four highest measured constants, those of Nb₂O₅, SrTa₂O₆, LaLuO₃ and a bismuth borate.", "electronic_dielectric_constant": 4.32, "static_dielectric_constant": 25.3, "mean_born_charges_e": {"La": 3.96, "Mg": 1.92, "N": -3.24, "O": -2.62, "Sr": 2.5}}, "notes_on_the_results": {"remarks": ["2 of the 6 melts showed Bragg peaks at first, and ended amorphous only when cooled again, faster."]}, "run_times": ["r²SCAN+rVV10 relaxation, perturbation theory with a field and Allen–Feldman sums in our DFT code, 6 runs (97 to 101 atoms): 703 to 1,034 s each on 16 vCPUs (AMD EPYC)."]}